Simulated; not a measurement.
{"formula": "SnO2", "crystal": "SnO2", "space_group": "P4_2/mnm", "property": "how much a point defect lowers the lattice thermal conductivity", "of": {"defect": "Fe on Sn's site", "site": "2a (0, 0, 0)", "charge": -1, "unpaired_electrons": 5, "guest's_distance_from_that_site_in_r²SCAN_Å": 0.0, "masses_amu": {"Fe": 55.8, "Sn": 118.7}, "1e20_per_cm3_as_percent_of_the_atoms": 0.12}, "series": ["Defects on Sn's site in SnO2, at a charge of −1, as scatterers of heat", "Fe on Sn's site in SnO2, at each charge, as a scatterer of heat", "Fe on Sn's site in different crystals, at a charge of −1, as a scatterer of heat"], "method": {"programs": "VASP 6.6.1 for the forces, phono3py 4.13 for three-phonon scattering and the Boltzmann equation, FourPhonon 1.3 for four-phonon scattering, and our own scripts for the sum over the three lowest branches, isotope scattering (by Tamura's formula), relaxations, force constants and T-matrix", "steps": ["The defect's spin and starting structure were taken from a separate search of ours in VASP, among several structures.", "It was relaxed in r²SCAN in supercells of 72 and 192 sites, and from r²SCAN's structure in HSE06 and in PBEsol in 72, each at that method's own lattice constants, in a uniform background charge, with its spin held. Its distances and stretching constants are given for the large supercell in r²SCAN, and for the small one in the other two. ", "In each of those, force constants were calculated for the guest and its first neighbours, and for any far-moved or spin-bearing atoms and their neighbours, by moves of ±0.02 Å, with symmetry used for equivalent atoms. In r²SCAN's small supercell that was done for the nearest 9 atoms, out to about the second neighbours, and every method takes the outer ones' part from there. HSE06 and PBEsol take the change from the small supercell to the large one from r²SCAN. Further out, to about 9 Å, the change in the force constants comes from the defect's strain and the pure crystal's third-order constants.", "Each phonon's rate of scattering is the T-matrix's, which holds to all orders for one defect in an endless crystal (after Mingo and others, 2010). It's averaged over the defect's orientations, multiplied by the concentration, and added to the phonon's other rates. A rate that is given for a frequency is a weighted mean over the phonons within about 12% of it, each scaled to it as the fourth power (or within about 20% and as the square, for the pure crystal's). So near a sharp resonance it can be far from the rate at that very frequency. Mass and bonds interfere, so their separate parts don't add up to the whole. A resonance here is a frequency at which one scattering channel's phase shift rises through an odd multiple of π/2, where that channel scatters as strongly as it can. It may be sharp or very broad, and is counted only if the shift goes on by at least 0.1π before it falls back. The shifts are found with the crystal's spectrum smoothed over about 0.2% of its highest frequency, so a resonance that needs a sharper feature of that spectrum, such as a flat band's edge, isn't counted. In 200 tests on coarser grids of frequencies and wavevectors, 96% gave the same result within 3%. In the others the lowest resonance moved by up to 60%, or was found on only one grid.", "The pure crystal was relaxed in each method, at 0 K and with no thermal expansion. HSE06's was relaxed in r²SCAN with the hybrid's change in the forces and stress added, as found in a supercell of 72 atoms.", "Its harmonic force constants come from moving each atom by ±0.02 Å, in r²SCAN in a supercell of 192 atoms. HSE06's and PBEsol's are those, plus the method's own difference from r²SCAN in 72 atoms. Each supercell has one k-point, away from Γ, and a cutoff of 420 eV. The dipoles' long-range part has VASP's Born charges in PBEsol, and the electronic permittivity in r²SCAN from our DFT code. It's multiplied by 1.06 in HSE06 and 0.89 in PBEsol, as fitted to their distant force constants.", "Its third- and fourth-order constants were fitted to the forces in small, randomly shaken supercells, in r²SCAN and in PBEsol. HSE06 has no fit of its own. It takes r²SCAN's, with the third order multiplied by 1.00, the ratio of the two methods' cubic forces in one shaken supercell.", "The conductivity is the lattice's alone, with three-phonon, four-phonon and natural isotope scattering, and is a mean over directions unless one is named. Relaxation times were summed over a mesh of 7,225 wavevectors, except in the three lowest branches, which our own script summed over 6,000 distinct ones that crowd towards Γ. There the three- and four-phonon rates are interpolated, with the three-phonon ones near Γ calculated on meshes two and four times as fine. For longer waves than were calculated, both are taken to fall as the square of the frequency. What the full solution of the Boltzmann equation adds to the relaxation times' result was taken from a mesh of 1,053 wavevectors, and the tunnelling between branches was added."], "known_error": "This method missed our pass mark against measurements at 300 K. For 11 impurities that give few free carriers, r²SCAN's added thermal resistivity is typically off by a factor of 1.6, either way, where the mark was 1.5. The worst three are off by 2.5 to 3, and the conductivity itself typically by 22%. Of 21 pairs of their samples that differ clearly, 15 are in the right order. A twelfth impurity gave no result. No oxide is in that check. It's much worse for dopants that give free carriers. For five in Si, 3C-SiC and GaN, the measured added resistivity is typically four times r²SCAN's, and can be far more, probably because the carriers' own scattering is left out. So these values aren't those of a crystal with that many free carriers. The change in the force constants is cut off beyond the nearest atoms, in every method alike. Against r²SCAN's own forces for a frozen sound wave, on ten dopants, that put the bonds' part of the scattering off by about 10% in the middle of the acoustic band, and by a typical factor of 1.5 (2.7 at worst) at the lowest frequencies tested, either way. Against published calculations of 12 defects, r²SCAN's added resistivity is within 40% for nine. For three shallow dopants it's about two to four times smaller than theirs, which we haven't explained."}, "results": {"r²SCAN": {"mean_conductivity_at_300_K_without_free_carriers_W_per_m_K": {"pure": 47.4, "1e17 per cm³": 47.4, "1e18 per cm³": 47.4, "1e19 per cm³": 47.0, "1e20 per cm³": 43.6, "1e21 per cm³": 28.8}, "defects_per_cm3_that_lower_it_by": {"a tenth": 1.3e+20, "half": "over 1e21"}, "with_1e20_defects_per_cm3": {"fall_at_300_K_percent": 8.1, "added_thermal_resistivity_at_300_K_m_K_per_kW": 1.9, "conductivity_at_300_K_with_part_of_the_scattering_W_per_m_K": {"the change of mass alone": 42.9, "the change of the bonds alone": 41.4}, "other_conductivities_W_per_m_K": {"across c, at 300 K": {"pure": 41.5, "with_defects": 38.5}, "along c, at 300 K": {"pure": 59.2, "with_defects": 53.8}, "at 200 K": {"pure": 80.8, "with_defects": 70.4}, "at 400 K": {"pure": 33.2, "with_defects": 31.3}, "at 600 K": {"pure": 20.8, "with_defects": 20.0}, "with boundaries that limit free paths to 20 nm, at 300 K": {"pure": 12.1, "with_defects": 11.5}, "with boundaries that limit free paths to 100 nm, at 300 K": {"pure": 23.9, "with_defects": 22.1}, "with boundaries that limit free paths to 1000 nm, at 300 K": {"pure": 37.8, "with_defects": 34.4}}, "below_which_half_of_the_heat_is_carried_by_relaxation_times_at_300_K": {"frequency_THz": {"pure": 3.1}, "free_path_nm": {"pure": 80}}, "mean_scattering_rates_of_phonons_at_300_K_per_ns": {"1.5 THz": {"by_the_defects": 0.37, "by_their_mass_alone": 0.21, "by_their_bonds_alone": 0.15, "in_the_pure_crystal": 15}, "2 THz": {"by_the_defects": 1.1, "by_their_mass_alone": 0.72, "by_their_bonds_alone": 0.58, "in_the_pure_crystal": 26}, "3 THz": {"by_the_defects": 7.3, "by_their_mass_alone": 4.6, "by_their_bonds_alone": 18, "in_the_pure_crystal": 52}, "4 THz": {"by_the_defects": 25, "by_their_mass_alone": 22, "by_their_bonds_alone": 36, "in_the_pure_crystal": 90}, "6 THz": {"by_the_defects": 16, "by_their_mass_alone": 42, "by_their_bonds_alone": 28, "in_the_pure_crystal": 170}, "8 THz": {"by_the_defects": 20, "by_their_mass_alone": 36, "by_their_bonds_alone": 41, "in_the_pure_crystal": 230}}}, "lowest_resonance": {"frequency_THz": 4.1}, "the_guest's_neighbours": [{"to": "4 O", "stretching_constant_eV_per_Å2": 2.4}, {"to": "2 O", "stretching_constant_eV_per_Å2": 2.0}], "Sn's_neighbours_in_the_pure_crystal": [{"to": "6 O", "distance_Å": 2.07, "stretching_constant_eV_per_Å2": 7.8}], "principal_stiffnesses_against_moving_that_atom_alone_eV_per_Å2": {"Fe": [10.1, 11.7, 17.1], "Sn in the pure crystal": [20.3, 25.1, 33.6]}}, "HSE06": {"mean_conductivity_at_300_K_without_free_carriers_W_per_m_K": {"pure": 47.9, "1e17 per cm³": 47.9, "1e18 per cm³": 47.9, "1e19 per cm³": 47.5, "1e20 per cm³": 44.1, "1e21 per cm³": 29.3}, "defects_per_cm3_that_lower_it_by": {"a tenth": 1.3e+20, "half": "over 1e21"}, "with_1e20_defects_per_cm3": {"fall_at_300_K_percent": 8.0, "added_thermal_resistivity_at_300_K_m_K_per_kW": 1.8, "conductivity_at_300_K_with_part_of_the_scattering_W_per_m_K": {"the change of mass alone": 43.6, "the change of the bonds alone": 42.6}, "other_conductivities_W_per_m_K": {"across c, at 300 K": {"pure": 41.7, "with_defects": 38.7}, "along c, at 300 K": {"pure": 60.4, "with_defects": 54.9}, "at 200 K": {"pure": 82.1, "with_defects": 71.6}, "at 400 K": {"pure": 33.6, "with_defects": 31.7}, "at 600 K": {"pure": 21.0, "with_defects": 20.3}, "with boundaries that limit free paths to 20 nm, at 300 K": {"pure": 12.4, "with_defects": 11.8}, "with boundaries that limit free paths to 100 nm, at 300 K": {"pure": 24.1, "with_defects": 22.3}, "with boundaries that limit free paths to 1000 nm, at 300 K": {"pure": 38.1, "with_defects": 34.7}}, "below_which_half_of_the_heat_is_carried_by_relaxation_times_at_300_K": {"frequency_THz": {"pure": 3.1}, "free_path_nm": {"pure": 83}}, "mean_scattering_rates_of_phonons_at_300_K_per_ns": {"1.5 THz": {"by_the_defects": 0.35, "by_their_mass_alone": 0.21, "by_their_bonds_alone": 0.14, "in_the_pure_crystal": 14}, "2 THz": {"by_the_defects": 1.1, "by_their_mass_alone": 0.71, "by_their_bonds_alone": 0.5, "in_the_pure_crystal": 25}, "3 THz": {"by_the_defects": 6.5, "by_their_mass_alone": 4.4, "by_their_bonds_alone": 10, "in_the_pure_crystal": 51}, "4 THz": {"by_the_defects": 26, "by_their_mass_alone": 21, "by_their_bonds_alone": 33, "in_the_pure_crystal": 90}, "6 THz": {"by_the_defects": 17, "by_their_mass_alone": 42, "by_their_bonds_alone": 26, "in_the_pure_crystal": 170}, "8 THz": {"by_the_defects": 20, "by_their_mass_alone": 31, "by_their_bonds_alone": 37, "in_the_pure_crystal": 220}}}, "lowest_resonance": {"frequency_THz": 4.2}, "the_guest's_neighbours": [{"to": "4 O"}, {"to": "2 O", "stretching_constant_eV_per_Å2": 1.9}], "Sn's_neighbours_in_the_pure_crystal": [{"to": "6 O", "distance_Å": 2.06, "stretching_constant_eV_per_Å2": 7.6}], "principal_stiffnesses_against_moving_that_atom_alone_eV_per_Å2": {"Fe": [10.8, 11.8, 18.0], "Sn in the pure crystal": [20.4, 24.5, 33.9]}}, "PBEsol": {"mean_conductivity_at_300_K_without_free_carriers_W_per_m_K": {"pure": 38.6, "1e17 per cm³": 38.6, "1e18 per cm³": 38.6, "1e19 per cm³": 38.3, "1e20 per cm³": 35.6, "1e21 per cm³": 23.8}, "defects_per_cm3_that_lower_it_by": {"a tenth": 1.3e+20, "half": "over 1e21"}, "with_1e20_defects_per_cm3": {"fall_at_300_K_percent": 7.7, "conductivity_at_300_K_with_part_of_the_scattering_W_per_m_K": {"the change of mass alone": 35.3, "the change of the bonds alone": 33.5}, "other_conductivities_W_per_m_K": {"across c, at 300 K": {"pure": 33.7, "with_defects": 31.4}, "along c, at 300 K": {"pure": 48.3, "with_defects": 44.0}, "at 200 K": {"pure": 65.4, "with_defects": 57.3}, "at 400 K": {"pure": 27.1, "with_defects": 25.6}, "at 600 K": {"pure": 16.9, "with_defects": 16.3}, "with boundaries that limit free paths to 20 nm, at 300 K": {"pure": 10.9, "with_defects": 10.4}, "with boundaries that limit free paths to 100 nm, at 300 K": {"pure": 20.7, "with_defects": 19.1}, "with boundaries that limit free paths to 1000 nm, at 300 K": {"pure": 31.4, "with_defects": 28.7}}, "below_which_half_of_the_heat_is_carried_by_relaxation_times_at_300_K": {"frequency_THz": {"pure": 3.0}, "free_path_nm": {"pure": 68}}, "mean_scattering_rates_of_phonons_at_300_K_per_ns": {"1.5 THz": {"by_the_defects": 0.48, "by_their_mass_alone": 0.25, "by_their_bonds_alone": 0.23, "in_the_pure_crystal": 19}, "2 THz": {"by_the_defects": 1.5, "by_their_mass_alone": 0.89, "by_their_bonds_alone": 0.99, "in_the_pure_crystal": 33}, "3 THz": {"by_the_defects": 15, "by_their_mass_alone": 6.9, "by_their_bonds_alone": 40, "in_the_pure_crystal": 65}, "4 THz": {"by_the_defects": 17, "by_their_mass_alone": 27, "by_their_bonds_alone": 37, "in_the_pure_crystal": 110}, "6 THz": {"by_the_defects": 13, "by_their_mass_alone": 31, "by_their_bonds_alone": 27, "in_the_pure_crystal": 170}, "8 THz": {"by_the_defects": 21, "by_their_mass_alone": 55, "by_their_bonds_alone": 45, "in_the_pure_crystal": 310}}}, "lowest_resonance": "none up to 8.1 THz, below which over 90% of the pure crystal's heat is carried", "the_guest's_neighbours": [{"to": "4 O", "stretching_constant_eV_per_Å2": 2.0}, {"to": "2 O", "stretching_constant_eV_per_Å2": 1.7}], "Sn's_neighbours_in_the_pure_crystal": [{"to": "6 O", "distance_Å": 2.07, "stretching_constant_eV_per_Å2": 7.3}], "principal_stiffnesses_against_moving_that_atom_alone_eV_per_Å2": {"Fe": [8.8, 10.3, 15.7], "Sn in the pure crystal": [18.6, 22.7, 31.2]}}}, "structure": {"host": {"cell_in_Å": {"r²SCAN": {"a": 4.765, "c": 3.207}, "HSE06": {"a": 4.756, "c": 3.194}, "PBEsol": {"a": 4.772, "c": 3.216}}, "sites_in_r²SCAN": [["Sn", "2a", 0.0, 0.0, 0.0], ["O", "4f", 0.3058, 0.3058, 0.0]], "starting_structure": "a measured one from the Crystallography Open Database"}, "the_guest's_place_in_r²SCAN_as_fractions_of_the_cell": [0.0, 0.0, 0.0], "nearby_atoms_in_r²SCAN_in_Å_from_the_guest_with_x_along_a_and_y_in_the_plane_of_a_and_b": [["Fe", 0.0, 0.0, 0.0], ["O", 1.44, 1.44, 0.0], ["O", 0.92, -0.92, 1.57], ["O", -1.44, -1.44, 0.0], ["O", -0.92, 0.92, 1.57], ["O", 0.92, -0.92, -1.57], ["O", -0.92, 0.92, -1.57], ["Sn", 0.0, 0.0, 3.15], ["Sn", 0.0, 0.0, -3.15]]}, "notes": {"on all the methods": ["These values are for this defect alone, spread at random, with no clusters or precipitates. The higher concentrations may be far more than the crystal can dissolve.", "A charged defect comes with free carriers or with other defects that balance its charge, and their own scattering is left out, as is any heat that carriers conduct. For a shallow dopant, the free carriers can scatter more than the dopant does.", "The charge's pull on the ions is included only within the supercell. In 16 tests in r²SCAN, carrying it on to 11 Å by Coulomb's law typically raised the added resistivity by about 10% (from −4 to +21%), so it's probably a little low here, unless other charges screen that pull. The rates at the lowest frequencies typically rose by half, and at most nearly threefold, while some others fell. In 56 more tests it moved the lowest resonance by over 10% in about a tenth, and at most by a factor of two.", "Scattering by the defect's spin, or by its hopping between equivalent distortions, is left out.", "Spin–orbit coupling is left out.", "In r²SCAN, the added resistivity at 1e20 per cm³ changes by 1.7% without the finest mesh of wavevectors, by relaxation times, and by 6.9% if the second neighbours' own force constants come from the strain alone.", "The pure crystal's own force constants and scattering rates were calculated once beforehand, in 563 core-hours, which the runs below leave out.", "VASP prints its BRMIX warning once in a charged cell's first, rough run, since that starts from neutral atoms' density. That one is harmless."]}, "run_times": ["r²SCAN relaxation in VASP (72 atoms): 798 s on 16 vCPUs (AMD EPYC).", "r²SCAN force constants in VASP, 4 runs (72 atoms): 999 to 1,339 s each on 16 vCPUs (AMD EPYC).", "the change in the force constants, and the supercell's stability, 4 runs: 2 s each on 4 vCPUs (AMD EPYC, Intel Xeon).", "r²SCAN relaxation in VASP (192 atoms): 6,563 s on 32 vCPUs (AMD EPYC).", "r²SCAN force constants in VASP, 3 runs (192 atoms): 6,130 to 10,760 s each on 32 vCPUs (AMD EPYC).", "the T-matrix, and the Boltzmann equation in phono3py, 3 runs: 212 to 268 s each on 16 vCPUs (AMD EPYC, Intel Xeon).", "the scattering's phase shifts, for any resonances, 3 runs: 64 s each on 16 vCPUs (AMD EPYC).", "HSE06 relaxation in VASP (72 atoms): 1,676 s on 32 vCPUs (Intel Xeon).", "HSE06 single point, with the orbitals' phases, in VASP (72 atoms): 668 s on 32 vCPUs (Intel Xeon).", "HSE06 force constants in VASP, 3 runs (72 atoms): 3,276 to 4,219 s each on 32 vCPUs (AMD EPYC, Intel Xeon).", "PBEsol relaxation in VASP (72 atoms): 283 s on 16 vCPUs (AMD EPYC).", "PBEsol force constants in VASP (72 atoms): 1,231 s on 16 vCPUs (Intel Xeon)."]}